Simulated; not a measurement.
{"formula": "V3Ru4Si", "space_group": "R-3m", "property": "optical response and colour of a metal", "method": {"name": "r²SCAN", "program": "dft", "known_error": "In our tests on 21 metals, its reflectance near 633 nm missed the measured one by 4 percentage points in the median, but by 19 to 28 in copper, TiN and AuAl₂, and in an earlier test by 38 in VN."}, "notes": ["The spectrum is that of independent particles, without local fields or spin–orbit coupling. The free electrons' damping isn't calculated, but taken as 0.1 eV. The transitions between bands are smeared by 0.1 eV, and their lifetimes, which would smooth peaks and dips, are left out.", "A reflectance is a flat surface's at normal incidence, and the colour is that of its mirror reflection in daylight. They and ε are means over polarisations. The film is free-standing and has that mean ε, and the sunlight is AM1.5G. The sphere is far smaller than the wavelength, and a value for a range is a mean over photon energy.", "These are the figures of the magnetic order that is given, and can change much with that order. The plasma energy and colour can be far off if the moments are false.", "The lowest plasmon is taken as the first energy at which ε₁ rises through zero with an ε₂ under 2, or under 5 if that zero is sharp. The strongest peak of energy loss can lie far higher. Over 8 eV ε₁ often grazes zero, so the plasmon can be many eV wide, and another zero could have counted. Its energy hasn't been tested against measurement.", "The remaining notes are on the crystal's structure and ground state.", "r²SCAN can give a metal moments that are too large, or that the real one lacks, and can choose the wrong order."], "structure": {"cell": {"a": 4.181, "c": 20.723}, "sites": [["V", "3a", 0, 0, 0], ["V", "6c", 0, 0, 0.2524], ["Ru", "6c", 0, 0, 0.1272], ["Ru", "6c", 0, 0, 0.3793], ["Si", "3b", 0, 0, 0.5]], "relaxed_in": "r²SCAN", "starting_structure": "a calculated one from the Alexandria database"}, "values": {"unscreened_plasma_energy_of_free_electrons_eV": 2.94, "least_unscreened_plasma_energy_over_polarisations_eV": 2.01, "polarisation_of_plasmon_and_onset": "across c", "lowest_plasmon_eV": 17.99, "interband_onset_eV": null, "reflectance_percent": {"450 nm": 60, "550 nm": 61, "633 nm": 62, "650 nm": 61}, "permittivity_at_633_nm": {"ε1": 16, "ε2": 43}, "interband_ε2": {"0.5 eV": 53, "0.75 eV": 35, "1 eV": 30, "1.25 eV": 29, "1.5 eV": 40, "2 eV": 43, "3 eV": 32, "5 eV": 13}, "colour_CIELAB": {"L*": 83, "a*": 0, "b*": 1, "C*": 1}, "sunlight_absorbed_by_an_opaque_piece_percent": 40, "daylight_through_a_10_nm_film_percent": 10, "width_of_hyperbolic_range_eV": 0.0, "absorption_of_a_small_sphere_in_water_um2_per_um3": {"400 to 700 nm": 6.8, "700 to 1350 nm": 2.4}, "mean_interband_ε2_from_800_to_2500_nm": 35}, "ground_state": {"method": "r²SCAN", "program": "dft", "energy_above_hull_meV_per_atom": 0, "magnetic_order": "ferromagnetic"}, "notes_on_the_results": {"notes": ["The free electrons' plasma energy is 2.94 eV (3.3 across c and 2.0 along c). The plasmon is given for light polarised across c, where the crystal conducts best. That polarisation's ε₁ first rises through zero at 0.75 eV, but with an ε₂ of 40 that is too damped to count as a plasmon. The lowest zero that is sharp, or has little loss, is the plasmon at 17.99 eV.", "Up to 8 eV, the mean ε₂ of the transitions between bands has a local peak of 43 at 2.0 eV. For light polarised across c, the ε₂ of the transitions between bands is already over 1 at 0.3 eV, the lowest energy that is looked at, so no onset is given. A clear window, in which it stays under 1 just above the plasmon, is looked for only where the plasmon lies under 5 eV.", "The absorption of a small sphere of it in water has no strong, clear peak between 0.5 and 5 eV, but rises to 39 μm² per μm³ by 5 eV. The sphere's plasmon needs ε₁ near −3.5 and a small ε₂.", "From 0.3 eV, the lowest energy that is looked at, to 0.75 eV, ε₁ is negative for one polarisation and positive for another, and that is the widest of several such stretches. But to count as hyperbolic it has to be larger in size than ε₂ in both, and no such range is 0.05 eV wide. Within that stretch it comes nearest at 0.44 eV, where ε is −31 + 83i across c and 18 + 46i along c."]}, "run_times": {"this_property": ["r²SCAN single point with independent-particle optics (8 atoms, 864 k-points, 69 empty bands, k·p interpolation between the k-points, spin-polarised): 49 min on 4 vCPUs (AMD EPYC)."]}}